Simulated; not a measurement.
{"formula": "MnNi9Ge2", "space_group": "P4/mmm", "property": "orbital make-up of the electronic states", "method": {"name": "r²SCAN, with Löwdin's projections of the states", "program": "our DFT code", "known_error": "In our tests on 61 crystals, our DFT code and VASP agreed within 0.05 eV on a centre and 1 point on a share nine times in ten, but another choice of orbitals often changes a share by 10 to 60% of itself, and typically moves a centre by 0.1 eV, or by 0.3 for an early metal's d and 0.7 for a metal's p."}, "notes": ["Our DFT code projects the states on free atoms' orbitals, made orthogonal by Löwdin's method, and our own script averages over energy, so counts and shares are approximate.", "A shell's centre is the mean energy of the middle 80% of its filled states, over all its element's atoms, and its marks are the means around their 10% and 90% points. Its count includes its share of the bonds, so a formally empty shell has one too.", "Energies are from the Fermi level, and states are counted down to −12 eV, or −17 for Ge 4s and Ge 4p. A shell may have gaps between its marks, so its centre is a mean and needn't be a level. Weight in a distant band can pull a mark far out, and the centre too.", "Densities of states are of both spins, and are converged to about 5%, except beside narrow peaks and in dips. Those at the Fermi level are averaged over about 0.1 eV, so beside a steep edge they take in its tail.", "The rest of the states lies in shells that aren't named, such as most elements' outer s, or in no orbital, as between the atoms. Most metals' empty p shells aren't projected on, so their neighbours' counts and shares take in part of that weight.", "The remaining notes are on the crystal's structure and ground state.", "r²SCAN can give a metal moments that are too large, or that the real one lacks, and can choose the wrong order."], "caution": "The crystal's structure or ground state is in some doubt; see the notes after the results.", "values": {"filled_shells": {"Mn 3d": {"electrons_per_atom": 5.7, "centre_eV": -2.65, "lower_mark_eV": -4.6, "upper_mark_eV": -0.8}, "Ni 3d": {"electrons_per_atom": 8.8, "centre_eV": -2.13, "lower_mark_eV": -4.1, "upper_mark_eV": -0.8}, "Ge 4s": {"electrons_per_atom": 1.5, "centre_eV": -9.84, "lower_mark_eV": -11.8, "upper_mark_eV": -3.4}, "Ge 4p": {"electrons_per_atom": 3.1, "centre_eV": -4.97, "lower_mark_eV": -7.3, "upper_mark_eV": -2.0}}, "states_at_the_fermi_level_per_eV_per_atom": 0.63, "mean_states_per_eV_per_atom_in_ranges_from_the_fermi_level": {"−1.5 to 0 eV": 1.79, "−0.3 to 0 eV": 0.6, "0 to 0.3 eV": 0.58, "0 to 1.5 eV": 0.47}, "shares_at_the_fermi_level_percent": {"Ni 3d": 84, "Ge 4p": 5, "Mn 3d": 3, "Ge 4s": 1, "the rest": 7}, "states_at_the_fermi_level_per_eV_per_atom_of_its_element": {"Mn 3d": 0.21, "Ni 3d": 0.71, "Ge 4s": 0.043, "Ge 4p": 0.19}}, "structure": {"cell": {"a": 3.543, "c": 10.612}, "sites": [["Mn", "1a", 0, 0, 0], ["Ni", "1c", 0.5, 0.5, 0], ["Ni", "2e", 0, 0.5, 0.5], ["Ni", "2h", 0.5, 0.5, 0.3353], ["Ni", "4i", 0, 0.5, 0.1676], ["Ge", "2g", 0, 0, 0.3317]], "relaxed_in": "r²SCAN", "starting_structure": "a calculated one from the Alexandria database"}, "ground_state": {"method": "r²SCAN", "program": "our DFT code", "energy_above_hull_meV_per_atom": 14, "magnetic_order": "ferromagnetic", "kind_of_order_is_decided_in_this_method": false}, "notes_on_the_results": {"notes": ["Within 1.5 eV of the Fermi level the density of states, per eV and atom and averaged over about 0.1 eV, is highest (2.94) at −1.45 eV. Within 1.5 eV of the Fermi level it is lowest (0.32) at +1.20 eV.", "The remaining notes are on the crystal's structure and ground state.", "The magnetic order is undecided, since the lowest states are too close to rank with confidence."]}, "run_times": {"this_property": ["Our DFT code, r²SCAN single point with density of states (12 atoms, 400 k-points, 2,527-point k-mesh for the density of states, spin-polarised): 55 s on 16 vCPUs (AMD EPYC)."]}}